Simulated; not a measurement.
{"formula": "Ba3InB9O18", "space_group": "P6_3/m", "property": "Seebeck coefficient against doping and temperature", "of": {"carriers": "electrons"}, "method": {"name": "Boltzmann equation at a constant relaxation time, on r²SCAN's bands with spin–orbit coupling", "program": "The DFT code and BoltzTraP2 26.3.1", "known_error": "In our only tests with gaps over 1 eV in r²SCAN, on three oxides and TiCoSb, whose gaps reach 2.2 eV, it fell short of all 14 measured coefficients, typically by a third. Our checks add no k-points between the lines that a note describes, so a value can occasionally be off by several times what they show, above all where many bands cross near an edge, as in a supercell."}, "notes": ["Each mass is that of one parabolic band with as many electrons and the same conductivity or Seebeck coefficient.", "The values without an axis are for grains of all orientations side by side.", "While one sign of carrier conducts, the coefficient depends on how the relaxation time changes with energy, and not on its length. The second set of values has scattering in proportion to the density of states, which in doped crystals missed measurements by more, nearly always falling short, and sometimes had the wrong sign.", "The highest power factor is sought among the dopings of 10¹⁷ to 10²¹ per cm³ that give the coefficient the carriers' own sign, and leave the Fermi level within 0.5 eV of the gap.", "Doping only moves the Fermi level in the static crystal's bands, which is crude at 10²¹ per cm³. Phonon drag and polarons are left out, and whether the crystal can be so doped or so heated isn't calculated.", "The remaining notes are on the crystal's structure and ground state.", "The gap in r²SCAN is typically 20 to 30% too narrow, by our tests."], "values": {"net_doping_per_cm3": [1e+18, 1e+19, 1e+20, 1e+21], "seebeck_coefficient_microvolt_per_K": {"300 K": [-438, -245, -87, -11], "600 K": [-526, -330, -146, -21], "900 K": [-576, -379, -188, -32]}, "seebeck_coefficient_with_scattering_by_density_of_states_microvolt_per_K": {"300 K": [-389, -199, null, 40], "600 K": [-474, -277, null, 49], "900 K": [-521, -324, -133, null]}, "seebeck_coefficient_by_axis_microvolt_per_K": {"a": {"300 K": [-436, -243, -85, 5], "600 K": [-524, -327, -144, 2], "900 K": [-572, -374, -183, -11]}, "c": {"300 K": [null, null, null, null], "600 K": [-529, null, null, null], "900 K": [null, null, null, null]}}, "conductivity_over_relaxation_time_1e18_per_ohm_m_s": {"300 K": [0.042, 0.42, 3.9, null], "600 K": [0.039, 0.38, null, null], "900 K": [0.032, 0.32, null, null]}, "conductivity_over_relaxation_time_by_axis_1e18_per_ohm_m_s": {"a": {"300 K": [0.036, 0.36, 3.3, 13], "600 K": [0.033, 0.32, 3.0, 12], "900 K": [0.027, 0.27, 2.4, 9.9]}, "c": {"300 K": [null, null, null, null], "600 K": [0.05, null, null, null], "900 K": [null, null, null, null]}}, "fermi_level_above_the_conduction_band_bottom_eV": {"300 K": [-0.07, 0.0, 0.11, 0.4], "600 K": [-0.19, -0.07, 0.09, 0.37], "900 K": [-0.34, -0.16, 0.04, 0.34]}, "conductivity_mass_in_electron_masses": {"300 K": [0.67, 0.67, 0.72, null], "600 K": [0.73, 0.74, null, null], "900 K": [0.87, 0.88, null, null]}, "seebeck_mass_in_electron_masses": {"300 K": [0.65, 0.65, 0.66, null], "600 K": [0.64, 0.64, 0.63, 0.35], "900 K": [0.63, 0.63, 0.62, 0.36]}, "highest_power_factor_over_relaxation_time_1e10_W_per_m_K2_s": {"300 K": null, "600 K": null, "900 K": null}, "doping_at_that_power_factor_per_cm3": {"300 K": null, "600 K": null, "900 K": null}, "seebeck_coefficient_at_that_power_factor_microvolt_per_K": {"300 K": null, "600 K": null, "900 K": null}, "gap_of_these_bands_eV": 5.65}, "structure": {"cell": {"a": 7.169, "c": 16.518}, "sites": [["Ba", "2a", 0, 0, 0.25], ["Ba", "4f", "1/3", "2/3", 0.1276], ["In", "2b", 0, 0, 0], ["B", "6h", 0.4945, 0.1153, 0.25], ["B", "12i", 0.1672, 0.446, 0.5788], ["O", "6h", 0.0839, 0.4155, 0.25], ["O", "6h", 0.4567, 0.2899, 0.25], ["O", "12i", 0.0067, 0.2438, 0.5796], ["O", "12i", 0.1208, 0.6147, 0.5783]], "relaxed_in": "r²SCAN", "starting_structure": "a calculated one from the Materials Project"}, "ground_state": {"method": "r²SCAN", "program": "dft", "energy_above_hull_meV_per_atom": 4, "magnetic_order": "none"}, "notes_on_the_results": {"notes": ["The bands have a gap of 5.65 eV, against a gap of 5.66 eV without spin–orbit coupling.", "The sums count the calculated bands' states within 1.2 eV of the band edges, with BoltzTraP2's limit on the Fermi function's argument (fd._FD_XMAX) set to 60. For the second set, our script finds the mean squared velocity at each energy in bins of 0.005 meV, on up to eight randomly shifted k-meshes.", "BoltzTraP2 interpolated the bands from 49 k-points that symmetry leaves distinct, and misses further points near the edges by about 3 meV. The crystal's lattice planes lie up to 16.5 Å apart, so each k-point near a band edge was put on a line of 12 across the zone, at right angles to those planes. As a check, the sums were repeated with lines of half as many, and with a Fourier series that is smoother from one line to the next, each time with other random shifts. That changes the given tables of Seebeck coefficients and conductivities by 5% or less, with a coefficient's size taken as at least 86 μV/K and at most 500. Any that it changes by over 5%, or doesn't give, is null, as is an axis's coefficient wherever its conductivity is. So is any mass or power factor that rests on one, or itself changes by over 10%, or whose best doping isn't settled."]}, "run_times": {"this_property": ["r²SCAN+SOC single point with band energies, 2 runs (62 atoms, 32 k-points): 30 s (bands at 12 k-points) and 2.9 min (bands at 43 k-points) on 16 vCPUs.", "r²SCAN+SOC single point with band energies (62 atoms, 32 k-points, bands at 40 k-points): 4.9 min on 16 vCPUs (Intel Xeon).", "BoltzTraP2, band interpolation and Boltzmann transport, 3 runs (62 atoms, 32 bands): from 19 s (28 irreducible k-points) to 21 s (49 irreducible k-points) on 4 vCPUs (AMD EPYC), summing to 61 s.", "Together these used 2.3 vCPU-hours."]}}